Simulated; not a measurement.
{"step": "CH3NH2* → CH3NH* + H*", "face": "HfN(100)", "about": "Part of a network of reactions for the thermal atomic layer deposition of HfN on itself. The slab was cut from the crystal at rev-vdW-DF2's lattice (a = 4.529 Å), and is 6.9 Å thick, with its lowest 50% of atoms held and Hf and N outermost. In rev-vdW-DF2 it had the lowest surface energy of 6 endings with the film's own formula, of 6 low-index faces that aren't polar, each in its smallest cell. In rev-vdW-DF2's tests of this slab with Cl, CO and an adatom, a finer k-mesh than the energies' moved an energy of adsorption by up to 0.02 eV (1.1%), a wider cell (where the site was the same) by 0.01 eV (0.6%), and more held layers by 0.07 eV (3.0%), where the percentages are of those energies' mean size. Its low work function can bring the program's warning of density in the vacuum, but 7.5 Å more vacuum moved the energies of NH₃, NH₂ and Br by at most 0.001 eV (0.1% of their binding). Vibrations are taken on a rigid slab, so by the reduced mass the stretch of a bond to one of its N, other than H's, can be a quarter or more too low.", "method": "Plane-wave PAW DFT in our DFT code. rev-vdW-DF2 made the structures and vibrations, from starts that learned potentials proposed, and r²SCAN+rVV10, optB88-vdW and RPBE are single points on those structures. optB88-vdW is close kin to rev-vdW-DF2, so their agreement shows little, and RPBE has no dispersion, so it binds large fragments too weakly. A star marks what is adsorbed. Each fragment is alone in its cell on a clean face, where a film that grows is crowded and rough. Energies are electronic, with no zero-point energy unless they say so. The slab is Hf40N40, with its lowest 40 atoms held, in a cell of 1.03 nm² by 25 Å, with a dipole correction. Its k-mesh is 2×2 shifted for structures and 3×3 for energies, which are extrapolated from a Gaussian smearing of 0.2 eV. Each energy had a search for lower electronic states. rev-vdW-DF2's also tested for a magnet, and the other methods have spin only where it found one. Wavenumbers are with the slab held still, so by the reduced mass the stretch of a bond to one of its atoms is too low, by up to about half where that atom is much the lighter. Reactants and products are each at their lowest found, and apart, from runs that aren't among those timed here. Free molecules and solids were relaxed in rev-vdW-DF2 too, in cells and meshes of their own, and each method has one cutoff for them and the slab. Atoms count as bonded within 1.22 times the sum of their covalent radii plus 0.1 Å, and hollows of different stacking aren't told apart.", "search": "The learned potential PET-MAD began 18 scans and 40 guesses with the bonds half made, and refined the lowest, which it also tried at 24 other places. Another learned potential climbed from 32 copies of the lowest tops. DFT tried 3 of the lowest paths, and a lower one may exist. Moves between sites and conformers are taken to be faster than the step. One calculator jumped between all these structures, which is the likely cause of any warning on its trajectory's energy.", "known_errors": ["Against 15 barriers of small molecules on Ru, Rh, Ir and NiAl, derived from measurements (three are those of functionals that match molecular beams, one of them RPBE), the mean absolute error was 0.41 eV (46% of the mean size) in rev-vdW-DF2, 0.50 (55%) in r²SCAN+rVV10, 0.35 (39%) in optB88-vdW and 0.16 (18%) in RPBE. On average rev-vdW-DF2 put the 7 from the gas 0.56 eV (77%) too low, the 5 splittings on the surface 0.29 eV (31%) too low and the 3 recombinations 0.28 eV (22%) too high. In rev-vdW-DF2, 29 differences between them of over 0.2 eV (0.87 on average) were 58% off, and 86% had the right sign. So rev-vdW-DF2 missed our pass mark (0.2 eV and 25%, with differences under 50% off and 85% right in sign). RPBE met it. Trends between faces are barely tested. No measured case had a halogen, a precursor or a large ligand, or was on Mo or a silicide.", "A random 162 steps were searched again on PET-MAD alone, about three times as hard and from another seed. In rev-vdW-DF2 its top was over 0.1 eV lower (about 14% of a typical barrier) in 24, and that much higher in 11. Only 10 of the lower ones were converged saddles that lead to the products, and those were at most 0.5 eV lower.", "As a test of the program alone, VASP made r²SCAN+rVV10 single points on the same structures for 1099 steps of smaller fragments without spin. Its barriers differed from our DFT code's by a mean 0.004 eV (0.6% of their mean size), and by at most 0.03."], "outcome": "The top is a saddle that was converged on DFT's forces, with a negative curvature along its mode. DFT relaxations from its two sides gave the structures before and after it. Those could stop at 0.05 eV/Å, so either may be a shelf and no true minimum.", "top_above_the_reactants_eV": {"rev-vdW-DF2": 1.07, "r²SCAN+rVV10": 1.06, "optB88-vdW": 1.11, "RPBE": 1.1, "range": "0.05 eV, 5% of their mean size (0.05 eV without RPBE)"}, "top_above_the_free_molecule_eV": {"rev-vdW-DF2": -0.14, "r²SCAN+rVV10": -0.29, "optB88-vdW": -0.17, "RPBE": 0.55, "range": "0.84 eV, 292% of their mean size (0.15 eV without RPBE)", "signs": "differ, but only by RPBE's"}, "reaction_energy_eV": {"rev-vdW-DF2": -0.34, "r²SCAN+rVV10": -0.63, "optB88-vdW": -0.5, "RPBE": -0.39, "range": "0.29 eV, 62% of their mean size (0.29 eV without RPBE)", "signs": "agree"}, "rates": {"about": "By transition-state theory, at kT/h over the highest in free energy of the top and the two sides, with no tunnelling, diffusion or count of equivalent paths. Where two fragments meet, a constant is per site, and is to be multiplied by both coverages. The adsorbate's atoms vibrate harmonically on a rigid slab, with imaginary modes and those under 50 cm⁻¹ raised to that, which understates the entropy of what is loosely bound.", "°C": [200, 300, 400], "forward": {"rev-vdW-DF2_zero_point_change_to_the_top_eV": -0.2, "rev-vdW-DF2_prefactor_over_the_top_at_300_°C_per_s": "4.2e+12", "log10_rate_constant_per_s": {"rev-vdW-DF2": [3.2, 4.9, 6.1], "r²SCAN+rVV10": [3.4, 5.1, 6.2], "optB88-vdW": [2.8, 4.6, 5.8], "RPBE": [2.9, 4.6, 5.9], "range": [0.6, 0.5, 0.4], "range_without_RPBE": [0.6, 0.5, 0.4]}}, "backward": {"rev-vdW-DF2_zero_point_change_to_the_top_eV": 0.0, "rev-vdW-DF2_prefactor_over_the_top_at_300_°C_per_s": "2.0e+13", "log10_rate_constant_per_s": {"rev-vdW-DF2": [-1.7, 0.9, 2.8], "r²SCAN+rVV10": [-4.6, -1.5, 0.7], "optB88-vdW": [-3.8, -0.8, 1.3], "RPBE": [-2.7, 0.2, 2.1], "range": [2.9, 2.4, 2.1], "range_without_RPBE": [2.9, 2.4, 2.1]}}, "from_the_gas": {"about": "Of an ideal gas that is trapped at every collision, and then either leaves or takes this step, on 15 sites a nm².", "collisions_per_site_and_s_at_10_Pa": [14000.0, 13000.0, 12000.0], "log10_chance_per_collision": {"rev-vdW-DF2": [-1.2, -1.5, -1.7], "r²SCAN+rVV10": [-0.1, -0.4, -0.7], "optB88-vdW": [-0.9, -1.3, -1.5], "RPBE": [-8.5, -7.5, -6.9], "range": [8.4, 7.1, 6.2], "range_without_RPBE": [1.1, 1.1, 1.0]}}}, "in_rev-vdW-DF2": {"apart": {"CH3NH2*": "N to 1 Hf", "CH3NH*": "N to 2 Hf", "H*": "H to 1 Hf"}, "along_the_path": {"before": {"eV_against_the_top_on_the_structures_mesh": -1.06, "parting_N5–H7_Å": 1.03, "bonded": "N to 1 Hf"}, "top": {"eV_against_the_top_on_the_structures_mesh": 0.0, "parting_N5–H7_Å": 1.48, "bonded": "N to 1 Hf; H to 1 Hf and 1 N"}, "after": {"eV_against_the_top_on_the_structures_mesh": -0.1, "parting_N5–H7_Å": 2.02, "bonded": "N to 1 Hf; H to 1 Hf and 1 N"}}, "at_the_top": {"bonds_to_the_slab_Å": {"N5–Hf(s)": [2.23], "H7–N(s)": [1.22], "H7–Hf(s)": [2.22]}, "own_bonds_Å": {"C1–H2": 1.1, "C1–H3": 1.11, "C1–H4": 1.11, "C1–N5": 1.46, "N5–H6": 1.02}, "bader_charge_e": -0.2, "bader_charges_e": {"C1": 0.35, "H2": -0.02, "H3": -0.02, "H4": -0.05, "N5": -1.2, "H6": 0.32, "H7": 0.42}, "work_function_eV": {"clean": 2.87, "with_it": 2.79}, "d_band_centre_of_the_bonded_atoms_when_clean_eV": 1.44, "largest_move_of_a_slab_atom_Å": 0.17, "wavenumbers_cm-1": "914i 58 87 109 222 347 432 557 991 1049 1085 1205 1300 1388 1406 1414 1453 2854 2893 2930 3387", "structure_Å": "C1 0.00 0.00 3.03; H2 -0.76 0.11 3.83; H3 0.98 -0.15 3.52; H4 0.07 0.97 2.51; N5 -0.34 -1.05 2.08; H6 -0.60 -1.91 2.56; H7 -1.36 -0.55 1.13; Hf(s) 0.39 -1.30 -0.01; N(s) -1.79 -0.21 0.04"}}, "notes": ["No barrier was sought between the gas and its adsorbed state."], "run_times": ["a search for a fragment's poses with the learned potential PET-MAD (87 atoms): 178 s on 16 vCPUs (AMD EPYC).", "a search for a step's saddles with the learned potential PET-MAD (87 atoms): 753 s on 16 vCPUs (Intel Xeon).", "rev-vdW-DF2 search for a saddle and its ends in our DFT code, with the learned potential PET-MAD choosing the steps, 2 runs (87 atoms): 773 to 841 s each on 16 vCPUs (AMD EPYC, Intel Xeon).", "rev-vdW-DF2 relaxation of a slab in our DFT code (80 atoms): 41 s on 16 vCPUs (AMD EPYC).", "rev-vdW-DF2 single point on a slab in our DFT code, with a search for lower electronic states, 3 runs (80 to 87 atoms): 50 to 641 s each on 16 vCPUs (AMD EPYC, Intel Xeon).", "r²SCAN+rVV10 single point on a slab in our DFT code, with a search for lower electronic states, 2 runs (80 to 87 atoms): 185 to 344 s each on 16 vCPUs (AMD EPYC, Intel Xeon).", "optB88-vdW single point on a slab in our DFT code, with a search for lower electronic states, 2 runs (80 to 87 atoms): 68 to 273 s each on 16 vCPUs (AMD EPYC, Intel Xeon).", "RPBE single point on a slab in our DFT code, with a search for lower electronic states, 2 runs (80 to 87 atoms): 60 to 101 s each on 16 vCPUs (AMD EPYC).", "searches for saddles and their ends with a learned potential, and not DFT (87 atoms): 17 s on one shared H100.", "rev-vdW-DF2 force constants of an adsorbate by finite differences in our DFT code, 2 runs (87 atoms): 530 to 1,200 s each on 16 vCPUs (Intel Xeon)."]}